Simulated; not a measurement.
{"property": "core-level binding energies and their shifts (XPS)", "surface": "bare Ir(111)", "species": "MoO2Cl2 (dichlorodioxomolybdenum), adsorbed whole. Its Mo is bonded to 2 Ir of the surface; 2 of its Cl are each bonded to 1 Ir of the surface; 1 of its O is bonded to 1 Ir of the surface.", "structure_from": "r²SCAN+rVV10 in our DFT code relaxed it, after a search with a learned potential. It's the lowest structure found in which the adsorbate stays whole, but the search also met a lower product of a reaction. In that functional it lies at -2.33 eV from the clean slab and the free adsorbate.", "series": ["Core levels after adsorption of compounds of Mo on bare Ir(111), changing the ligands", "Core levels after adsorption of MoO2Cl2 on the close-packed faces of bare metals, changing the metal"], "slab": "The slab was cut from the bulk crystal, with 4 atomic layers. The lowest 2 are held at the bulk's places. Here its cell has 64 Ir, Mo, 2 O and 2 Cl in all, on 1.02 nm², which makes 0.98 of the added species per nm².", "definition": "A binding energy is the energy that takes one electron out of that atom's core shell, with the other electrons relaxed and the nuclei held, as in the main line of an X-ray photoelectron spectrum (XPS). It counts from the Fermi level. For a shift from a gas, the clean face's work function is added. A shift is this line less the other, so that a positive one is a higher binding energy. Its initial-state part is the change in the depth of the shell's Kohn–Sham level without a hole, and its final-state part is the rest, which is negative where the hole is better screened. Satellites, multiplets and vibrations are left out.", "method": "Plane-wave PAW DFT in VASP 6.6.1, in r²SCAN, RPBE and PBEsol, all on that one structure, with a cutoff of 450 eV, real-space projectors, Gaussian smearing of 0.15 eV, a shifted 3×3 mesh, and the Coulomb kernel cut off across the vacuum. The PAW files are Ir, Mo_sv, O and Cl_GW. Each energy is the difference of two self-consistent total energies, with and without the hole (ΔSCF). The hole is spherical and has no spin, and the rest of the core is frozen. The runs have no spin. The electron goes to the Fermi level. Our own classical correction, for a charge and its mirror image with the calculated dipole, takes out the repulsion of the hole's periodic images. Charges are Bader's, from critic2, and count the hole's own. They're only a rough guide to a shift, since a hole makes its atom's basin swell, and the border between two atoms of one element moves easily. So a species' gain of Bader electrons overstates what the hole draws from the slab, most of all where its atom is bonded to the surface. A bond here is a distance within about 0.4 Å of the sum of two covalent radii.", "scale": "The calculation gives only differences, so each functional is made to match one measured line of each element, which no shift depends on: Mo 3d5/2 at 227.9 eV from the Fermi level in molybdenum (as given by the X-Ray Data Booklet); Cl 2p3/2 at 207.39 eV in HCl gas (as given by Beach, 1985); O 1s at 539.9 eV in H2O gas (as given by Ozaki et al., 2016); Ir 4f7/2 at 60.8 eV from the Fermi level in iridium (as given by the X-Ray Data Booklet).", "known_errors": "Our lab check was on faces of metals, clean and with atoms or small molecules. r²SCAN missed 19 measured shifts of the substrate's own top atoms by 0.07 eV on average, or 20% of their mean size (RPBE by 0.06 eV and PBEsol by 0.06 eV), and by 0.1 at most, and had the right sign in 15 of the 15 of 0.2 eV or more. It missed 34 binding energies by 0.20 eV on average, or 0.05% (RPBE by 0.26 eV and PBEsol by 0.27 eV), and by 0.7 at most. In a change of those from one species or surface to another it missed by 0.29 eV, or 23% of the changes' mean size. That met our own marks. It had no case like this one, with such a species on this sort of substrate, so these values' errors may be larger. A transition metal's own line in a compound is less sure: r²SCAN missed 6 measured shifts of Ti, Cr, Fe and Co between gases by 0.45 eV on average, or 18% (HSE06 by 0.30 eV). The scale of Mo is set in a metallic crystal, and carries over to other materials less well. On such scales r²SCAN's binding energies of gases were off from measurements by -0.1 to +0.1 eV for Sn, -1.2 to -0.3 eV for Ti, -1.1 to -0.3 eV for Cr, +0.3 to +0.4 eV for Fe and +0.2 to +0.9 eV for Co (at most 0.3%), and no other element was tested. A distance between such a line and another element's has that error too, and shifts between like compounds should be surer. On the molecules by which we chose the PAW files, r²SCAN's shifts differed on average from those of all-electron PySCF, whose whole core relaxes, by 0.17 eV for Mo (3%; 4 molecules; 0.04 eV in the final-state part alone), 0.09 eV for Cl (3%; 7 molecules; 0.03 eV in the final-state part alone) and 0.03 eV for O (2%; 8 molecules; 0.05 eV in the final-state part alone). No all-electron calculation has tested the frozen core of Ir. In tests on Al, Cu or Ru, a line moved by 0.02 eV on average and 0.07 at most with the holes twice as far apart, at the same coverage (6 holes, in PBEsol); by 0.01 eV on average and 0.02 at most with a finer k-mesh (6 holes, in PBEsol); by 0.04 eV on average and 0.14 at most with a cutoff of 600 eV and exact projectors (6 holes, in r²SCAN). At the top of a tall species the holes' distance moved one by 0.11 eV. No thicker slab of a metal was tested. No shift of a surface species from a free molecule was checked against measurements, and such a one also has the error of the face's vacuum level. The lines are for this coverage, and include the field of the species in the other cells. In three PBEsol tests outside metals, a quarter of the coverage moved a line by 0.14 to 0.37 eV, or 14 to 27% of the species' change to the vacuum level. A line also depends on its structure: bonds 0.02 Å shorter moved one molecule's Hf 4f by 0.22 eV.", "doubts_on_the_structure": ["It counts as whole, but has 1 Mo–Cl bond stretched by over 18%, and so has gone part of the way to a reaction."], "substrate": {"about": "Its own lines are of a hole in a supercell of 64 atoms of the bulk crystal, at the slab's calculated lattice. The scales' crystals have lattices of their own, so even a pure metal's line can differ a little from the one that sets its scale.", "binding_energy_eV": {"Ir 4f7/2": {"r²SCAN": 60.81, "RPBE": 60.81, "PBEsol": 60.81}}, "clean_face's_work_function_eV": {"r²SCAN": 5.56, "RPBE": 5.35, "PBEsol": 5.64}, "work_function_with_the_species_in_r²SCAN_eV": 5.81}, "lines": [{"line": "Mo 3d5/2", "atom": "Mo1", "which_is": "Mo in MoO2Cl2, bonded to 2 O and 2 Cl, and to 2 Ir of the surface", "atoms_like_it_with_itself": 1, "bond_lengths_ang": {"O": [1.68, 1.8], "Cl": [2.42, 2.72], "surface Ir": [2.45, 3.03]}, "height_over_the_clean_face's_outermost_heavy_atom_ang": 2.3, "binding_energy_eV": {"r²SCAN": 229.61, "RPBE": 229.43, "PBEsol": 229.39}, "shifts": [{"from": "free MoO2Cl2's Mo bonded to 2 O and 2 Cl", "eV": {"r²SCAN": -4.44, "RPBE": -4.37, "PBEsol": -4.11}, "initial-state_part_in_r²SCAN_eV": -0.78, "final-state_part_in_r²SCAN_eV": -3.66}], "in_r²SCAN": {"bader_charge_without_and_with_the_hole_e": [2.1, 1.67], "species'_gain_of_bader_electrons_with_the_hole": 1.13, "correction_for_the_hole's_images_already_included_eV": 0.0}}, {"line": "Cl 2p3/2", "atom": "Cl2", "which_is": "Cl in MoO2Cl2, bonded to Mo, and to Ir of the surface", "atoms_like_it_with_itself": 1, "bond_lengths_ang": {"Mo": [2.72], "surface Ir": [2.38]}, "height_over_the_clean_face's_outermost_heavy_atom_ang": 2.4, "binding_energy_eV": {"r²SCAN": 197.64, "RPBE": 197.74, "PBEsol": 197.78}, "shifts": [{"from": "free MoO2Cl2's Cl bonded to Mo", "eV": {"r²SCAN": -3.34, "RPBE": -3.33, "PBEsol": -3.14}, "initial-state_part_in_r²SCAN_eV": -0.51, "final-state_part_in_r²SCAN_eV": -2.83}], "in_r²SCAN": {"bader_charge_without_and_with_the_hole_e": [-0.47, 0.01], "species'_gain_of_bader_electrons_with_the_hole": 0.64, "correction_for_the_hole's_images_already_included_eV": -0.01}}, {"line": "Cl 2p3/2", "atom": "Cl3", "which_is": "Cl in MoO2Cl2, bonded to Mo, and to Ir of the surface", "atoms_like_it_with_itself": 1, "bond_lengths_ang": {"Mo": [2.42], "surface Ir": [2.44]}, "height_over_the_clean_face's_outermost_heavy_atom_ang": 2.5, "binding_energy_eV": {"r²SCAN": 198.47, "RPBE": 198.54, "PBEsol": 198.57}, "shifts": [{"from": "free MoO2Cl2's Cl bonded to Mo", "eV": {"r²SCAN": -2.51, "RPBE": -2.54, "PBEsol": -2.35}, "initial-state_part_in_r²SCAN_eV": 0.32, "final-state_part_in_r²SCAN_eV": -2.83}], "in_r²SCAN": {"bader_charge_without_and_with_the_hole_e": [-0.44, 0.01], "species'_gain_of_bader_electrons_with_the_hole": 0.68, "correction_for_the_hole's_images_already_included_eV": -0.01}}, {"line": "O 1s", "atom": "O4", "which_is": "O in MoO2Cl2, bonded to Mo, and to Ir of the surface", "atoms_like_it_with_itself": 1, "bond_lengths_ang": {"Mo": [1.8], "surface Ir": [2.06]}, "height_over_the_clean_face's_outermost_heavy_atom_ang": 2.1, "binding_energy_eV": {"r²SCAN": 529.64, "RPBE": 529.72, "PBEsol": 529.9}, "shifts": [{"from": "free MoO2Cl2's O bonded to Mo", "eV": {"r²SCAN": -3.2, "RPBE": -3.18, "PBEsol": -2.92}, "initial-state_part_in_r²SCAN_eV": -0.11, "final-state_part_in_r²SCAN_eV": -3.09}], "in_r²SCAN": {"bader_charge_without_and_with_the_hole_e": [-0.86, -0.64], "species'_gain_of_bader_electrons_with_the_hole": 0.83, "correction_for_the_hole's_images_already_included_eV": 0.0}}, {"line": "O 1s", "atom": "O5", "which_is": "O in MoO2Cl2, bonded to Mo", "atoms_like_it_with_itself": 1, "bond_lengths_ang": {"Mo": [1.68]}, "height_over_the_clean_face's_outermost_heavy_atom_ang": 3.5, "binding_energy_eV": {"r²SCAN": 529.48, "RPBE": 529.54, "PBEsol": 529.67}, "shifts": [{"from": "free MoO2Cl2's O bonded to Mo", "eV": {"r²SCAN": -3.35, "RPBE": -3.35, "PBEsol": -3.15}, "initial-state_part_in_r²SCAN_eV": -0.48, "final-state_part_in_r²SCAN_eV": -2.87}], "in_r²SCAN": {"bader_charge_without_and_with_the_hole_e": [-0.76, -0.57], "species'_gain_of_bader_electrons_with_the_hole": 0.88, "correction_for_the_hole's_images_already_included_eV": -0.01}}, {"line": "Ir 4f7/2", "atom": "Ir6", "which_is": "surface Ir bonded to 9 Ir, and to Cl and Mo of the species", "atoms_like_it_with_itself": 1, "bond_lengths_ang": {"Ir": "2.68 to 2.86", "species Cl": [2.44], "species Mo": [3.03]}, "height_over_the_clean_face's_outermost_heavy_atom_ang": 0.1, "binding_energy_eV": {"r²SCAN": 60.53, "RPBE": 60.53, "PBEsol": 60.54}, "shifts": [{"from": "the substrate's own line", "eV": {"r²SCAN": -0.28, "RPBE": -0.28, "PBEsol": -0.26}, "initial-state_part_in_r²SCAN_eV": -0.32, "final-state_part_in_r²SCAN_eV": 0.04}], "in_r²SCAN": {"bader_charge_without_and_with_the_hole_e": [0.01, -0.14], "correction_for_the_hole's_images_already_included_eV": 0.0}}, {"line": "Ir 4f7/2", "atom": "Ir7", "which_is": "surface Ir bonded to 9 Ir, and to O of the species", "atoms_like_it_with_itself": 1, "bond_lengths_ang": {"Ir": "2.69 to 2.80", "species O": [2.06]}, "height_over_the_clean_face's_outermost_heavy_atom_ang": 0.1, "binding_energy_eV": {"r²SCAN": 60.76, "RPBE": 60.76, "PBEsol": 60.77}, "shifts": [{"from": "the substrate's own line", "eV": {"r²SCAN": -0.05, "RPBE": -0.05, "PBEsol": -0.04}, "initial-state_part_in_r²SCAN_eV": -0.07, "final-state_part_in_r²SCAN_eV": 0.02}], "in_r²SCAN": {"bader_charge_without_and_with_the_hole_e": [0.18, 0.02], "correction_for_the_hole's_images_already_included_eV": 0.0}}, {"line": "Ir 4f7/2", "atom": "Ir8", "which_is": "surface Ir bonded to 9 Ir, and to Mo of the species", "atoms_like_it_with_itself": 1, "bond_lengths_ang": {"Ir": "2.65 to 2.86", "species Mo": [2.45]}, "height_over_the_clean_face's_outermost_heavy_atom_ang": 0.1, "binding_energy_eV": {"r²SCAN": 60.54, "RPBE": 60.52, "PBEsol": 60.52}, "shifts": [{"from": "the substrate's own line", "eV": {"r²SCAN": -0.27, "RPBE": -0.28, "PBEsol": -0.29}, "initial-state_part_in_r²SCAN_eV": -0.45, "final-state_part_in_r²SCAN_eV": 0.18}], "in_r²SCAN": {"bader_charge_without_and_with_the_hole_e": [-0.28, -0.42], "correction_for_the_hole's_images_already_included_eV": 0.0}}, {"line": "Ir 4f7/2", "atom": "Ir9", "which_is": "surface Ir bonded to 9 Ir, and to Cl of the species", "atoms_like_it_with_itself": 1, "bond_lengths_ang": {"Ir": "2.69 to 2.77", "species Cl": [2.38]}, "height_over_the_clean_face's_outermost_heavy_atom_ang": 0.1, "binding_energy_eV": {"r²SCAN": 60.63, "RPBE": 60.63, "PBEsol": 60.64}, "shifts": [{"from": "the substrate's own line", "eV": {"r²SCAN": -0.18, "RPBE": -0.18, "PBEsol": -0.17}, "initial-state_part_in_r²SCAN_eV": -0.22, "final-state_part_in_r²SCAN_eV": 0.04}], "in_r²SCAN": {"bader_charge_without_and_with_the_hole_e": [0.11, -0.06], "correction_for_the_hole's_images_already_included_eV": 0.0}}], "agreement_of_the_functionals": {"shifts_whose_sign_they_agree_on": 8, "shifts_whose_sign_they_disagree_on": 0, "other_shifts_within_0.1_eV_of_zero_in_one_or_more": 1, "their_mean_span": "0.14 eV, or 7% of the shifts' mean size"}, "clean_face's_top_atoms'_binding_energies_in_r²SCAN_eV": ["Ir bonded to 9 Ir, 0.0 Å deep: 60.34", "Ir bonded to 12 Ir, 2.2 Å deep: 60.96"], "structure": {"about": "In Å, with z along the outward normal. The atoms with lines are numbered, and the rest of the species and the slab's nearest atoms follow.", "cell_ang": [[10.844, 0.0, 0.0], [-5.422, 9.391, 0.0], [0.0, 0.0, 21.0]], "atoms": ["Mo1 0.00 0.00 0.00", "Cl2 2.22 1.57 0.12", "Cl3 -0.88 2.24 0.18", "O4 -1.68 -0.62 -0.20", "O5 0.72 -0.91 1.21", "Ir6 -0.56 1.97 -2.23", "Ir7 -1.93 -0.46 -2.23", "Ir8 0.87 -0.50 -2.24", "Ir9 2.21 1.90 -2.24", "Ir 2.18 -2.80 -2.31", "Ir -1.90 4.28 -2.33", "Ir -3.22 0.33 -4.45", "Ir 0.83 2.66 -4.43", "Ir 3.52 2.67 -4.46", "Ir 3.56 -0.47 -2.32", "Ir -4.61 -0.46 -2.31", "Ir -1.88 2.67 -4.48", "Ir -3.26 -2.81 -2.32", "Ir 4.91 1.91 -2.32", "Ir -1.88 -2.00 -4.46", "Ir 0.82 -2.01 -4.49", "Ir 0.83 4.29 -2.32", "Ir 3.54 4.26 -2.32", "Ir 2.17 0.34 -4.47", "Ir -0.52 -2.84 -2.32", "Ir -3.28 1.92 -2.32", "Ir -0.53 0.34 -4.43"]}, "run_times": ["the ground state of a slab in VASP, in PBEsol and then RPBE and then r²SCAN (69 atoms): 1,371 s on 16 vCPUs (Intel Xeon).", "a core hole of a slab in VASP, in PBEsol and then RPBE and then r²SCAN, 9 runs (69 atoms): 1,621 to 3,388 s each on 16 vCPUs (AMD EPYC, Intel Xeon)."]}